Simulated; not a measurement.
{"material": "amorphous Ca₀.₈B₀.₂O₁.₁ on GaN", "family": "amorphous insulators on GaN and silicon carbide", "design": {"channel": "GaN", "host": "Ca", "guest": "B", "share": 0.2, "nitrogen": 0}, "what": "one cell of amorphous Ca₀.₈B₀.₂O₁.₁", "formula": "Ca48B12O66", "method": "Quenched from the melt with the learned potential PET-MAD, which also gave the vibrations, and relaxed with its cell in r²SCAN (our DFT code). The gap with vibrations is from one snapshot, so its difference from the gap at rest is noisy. A gap is at Γ. It passes over one filled level for every 20 anions, and up to as many empty ones that are spread over fewer than ten atoms. The optical permittivity is from r²SCAN in VASP.", "check_against_measurements": {"summary": "Barriers for holes were compared with 18 photoemission values from three groups, mostly of simple oxides on GaN. A change of insulator within one group's values was 0.63 eV off, against 1.03 eV for predicting no change, but among the metal oxides alone it was hardly better than predicting no change. Barriers for electrons failed the same check (1.6 eV off, no better than no change), and oxynitrides, the interface's own dipole and the other properties are unchecked.", "properties": {"barrier for holes": {"bar": "missed, with an error in a change of 0.63 eV, where 0.5 was allowed and predicting no change gives 1.03", "least_change_taken_as_resolved": "0.65 eV"}}, "failed": {"barrier for electrons": "an error in a change of 1.63 eV, against a bar of 0.50 and 1.60 for predicting no change"}}, "known_limit": "Against 12 measured cases on GaN and SiC, ten of this method's conduction edges were within about 0.8 eV, as often high as low. MgO's was about 3 eV too low, and that of an oxide of Al and Ti 1.5 eV too high. So a change in the barrier for electrons between insulators was no better than predicting none.", "caveats": ["By our own rule, a cell is partly crystallised if its cations' strongest Bragg peak is over half a perfect crystal's. Glassy ones have 0.15 to 0.4 of it, and some lie between.", "The hybrid's gaps of these glasses can miss those of real films by about 2 eV either way. Silica's is 9.9 eV against a measured 8.9 (Afanas'ev and Stesmans, 2000), and MgO's barriers on GaN are 2.3 eV for holes and 0.1 for electrons, against a measured 1.2 and 2.8 (Supardan and colleagues, 2019)."], "quench_ps": 13.8, "partly_crystallised": false, "density_g_cm3": 2.812, "optical_permittivity_zz": 3.056, "gap_ev": {"r2scan": 3.377, "hse06": 4.349, "dielectric_dependent_pbe0": 5.74, "dielectric_dependent_pbe0_with_vibrations": 5.532}, "cations": {"B": {"anions_around": 3.0, "median_bond_angstrom": 1.378}, "Ca": {"anions_around": 5.688, "median_bond_angstrom": 2.367}}, "largest_force_left_ev_angstrom": 0.041, "structure_from_learned_potential": {"lattice_angstrom": [[12.402, 0.0, 0.0], [0.0, 12.402, 0.0], [0.0, 0.0, 12.402]], "sites_fractional": [["O", 0.6475, 0.7069, 0.4357], ["Ca", 0.4239, 0.5668, 0.2296], ["O", 0.2664, 0.4231, 0.3581], ["Ca", 0.4795, 0.338, 0.8527], ["O", 0.5771, 0.727, 0.8543], ["O", 0.4159, 0.9152, 0.209], ["O", 0.8244, 0.3055, 0.7374], ["O", 0.9982, 0.2425, 0.7981], ["B", 0.7357, 0.1816, 0.1977], ["Ca", 0.1701, 0.443, 0.5228], ["O", 0.465, 0.9295, 0.966], ["O", 0.4232, 0.0138, 0.5088], ["O", 0.3705, 0.2086, 0.9579], ["O", 0.2206, 0.0781, 0.2244], ["Ca", 0.7314, 0.7121, 0.7733], ["O", 0.8298, 0.5532, 0.7481], ["Ca", 0.647, 0.5387, 0.3883], ["O", 0.0836, 0.1197, 0.5705], ["B", 0.748, 0.0182, 0.844], ["Ca", 0.6561, 0.75, 0.2569], ["B", 0.5501, 0.4123, 0.6192], ["Ca", 0.3254, 0.0028, 0.0824], ["Ca", 0.7297, 0.4297, 0.8581], ["Ca", 0.8015, 0.7502, 0.4919], ["Ca", 0.1491, 0.3421, 0.8003], ["B", 0.0856, 0.0272, 0.9787], ["O", 0.8605, 0.7747, 0.3153], ["Ca", 0.3876, 0.1877, 0.5755], ["Ca", 0.6628, 0.458, 0.1317], ["Ca", 0.8008, 0.9588, 0.2858], ["O", 0.7145, 0.0293, 0.9502], ["O", 0.4387, 0.2178, 0.3887], ["O", 0.6139, 0.413, 0.5265], ["O", 0.317, 0.71, 0.8639], ["Ca", 0.5381, 0.0953, 0.9135], ["O", 0.2125, 0.2513, 0.5069], ["O", 0.1026, 0.523, 0.3648], ["O", 0.9757, 0.9983, 0.324], ["O", 0.7646, 0.5746, 0.2343], ["Ca", 0.9439, 0.8369, 0.8189], ["Ca", 0.0152, 0.4011, 0.0773], ["O", 0.2141, 0.8401, 0.0754], ["O", 0.717, 0.2782, 0.1468], ["O", 0.4515, 0.5837, 0.4008], ["Ca", 0.9756, 0.5527, 0.8673], ["Ca", 0.7794, 0.4413, 0.6145], ["Ca", 0.3364, 0.9934, 0.3465], ["Ca", 0.4435, 0.8272, 0.7915], ["O", 0.81, 0.7932, 0.9253], ["Ca", 0.1576, 0.7103, 0.4231], ["O", 0.8901, 0.35, 0.9155], ["O", 0.0846, 0.4786, 0.7025], ["O", 0.3249, 0.6159, 0.0304], ["Ca", 0.5516, 0.8431, 0.499], ["O", 0.5447, 0.4329, 0.2687], ["Ca", 0.3081, 0.0989, 0.8122], ["O", 0.0316, 0.0642, 0.0683], ["O", 0.7127, 0.8831, 0.1382], ["Ca", 0.6373, 0.8461, 0.9767], ["Ca", 0.7822, 0.2051, 0.9874], ["O", 0.2264, 0.611, 0.5595], ["Ca", 0.9208, 0.5791, 0.3289], ["Ca", 0.2443, 0.2457, 0.3113], ["Ca", 0.0582, 0.9673, 0.4748], ["O", 0.8838, 0.7671, 0.6613], ["O", 0.7182, 0.5506, 0.9848], ["Ca", 0.9686, 0.6039, 0.6284], ["O", 0.6747, 0.0682, 0.5909], ["B", 0.9702, 0.8187, 0.6118], ["O", 0.0374, 0.9564, 0.9096], ["O", 0.2139, 0.197, 0.6904], ["O", 0.9903, 0.5767, 0.0484], ["O", 0.2235, 0.5385, 0.2101], ["O", 0.4686, 0.1762, 0.7455], ["O", 0.9458, 0.8327, 0.1498], ["Ca", 0.5812, 0.0878, 0.435], ["O", 0.6675, 0.1434, 0.276], ["O", 0.4277, 0.7792, 0.6157], ["O", 0.0088, 0.7702, 0.5202], ["Ca", 0.542, 0.5973, 0.9715], ["B", 0.1952, 0.4937, 0.3077], ["Ca", 0.9893, 0.1457, 0.2309], ["O", 0.1526, 0.3593, 0.9768], ["B", 0.677, 0.9796, 0.6554], ["O", 0.0851, 0.2899, 0.2036], ["O", 0.6037, 0.4055, 0.717], ["O", 0.3051, 0.5173, 0.8642], ["O", 0.5346, 0.6819, 0.1334], ["Ca", 0.1122, 0.9232, 0.2117], ["Ca", 0.6558, 0.2077, 0.7161], ["B", 0.949, 0.7829, 0.2482], ["O", 0.4822, 0.1386, 0.0962], ["Ca", 0.865, 0.9462, 0.0358], ["B", 0.9062, 0.299, 0.8135], ["B", 0.316, 0.6136, 0.9192], ["Ca", 0.3031, 0.9004, 0.5871], ["O", 0.0681, 0.7039, 0.818], ["O", 0.8506, 0.0277, 0.814], ["O", 0.6841, 0.8748, 0.6285], ["Ca", 0.4423, 0.4021, 0.4201], ["B", 0.1656, 0.1894, 0.5873], ["Ca", 0.1915, 0.8462, 0.8875], ["O", 0.494, 0.4291, 0.0096], ["Ca", 0.1335, 0.6711, 0.1101], ["O", 0.3487, 0.2711, 0.1401], ["O", 0.2097, 0.8864, 0.4204], ["Ca", 0.3955, 0.7873, 0.08], ["Ca", 0.0137, 0.0757, 0.7379], ["O", 0.6617, 0.0052, 0.7711], ["B", 0.4029, 0.2104, 0.0641], ["Ca", 0.4081, 0.613, 0.5642], ["O", 0.8194, 0.1168, 0.1601], ["O", 0.8518, 0.5589, 0.4943], ["Ca", 0.5735, 0.991, 0.1872], ["Ca", 0.1778, 0.2067, 0.0709], ["O", 0.6301, 0.9329, 0.355], ["O", 0.0106, 0.912, 0.6517], ["Ca", 0.3093, 0.4313, 0.0395], ["Ca", 0.5259, 0.2627, 0.2301], ["Ca", 0.8285, 0.6649, 0.0686], ["O", 0.4394, 0.4147, 0.6105], ["O", 0.2883, 0.9326, 0.762], ["O", 0.1892, 0.0613, 0.955], ["Ca", 0.2046, 0.6173, 0.7372], ["O", 0.6429, 0.2519, 0.8914], ["O", 0.0455, 0.732, 0.274]]}, "structure_after_r2scan": {"lattice_angstrom": [[12.084, 0.167, -0.056], [0.167, 12.606, -0.057], [-0.056, -0.057, 12.059]], "sites_fractional": [["O", 0.638, 0.7404, 0.4614], ["Ca", 0.4277, 0.5599, 0.2033], ["O", 0.2807, 0.4147, 0.3382], ["Ca", 0.4878, 0.3188, 0.8657], ["O", 0.5738, 0.7068, 0.8479], ["O", 0.4203, 0.9111, 0.21], ["O", 0.8492, 0.3034, 0.7411], ["O", 0.0268, 0.2366, 0.813], ["B", 0.7204, 0.1771, 0.1761], ["Ca", 0.2059, 0.4417, 0.5245], ["O", 0.4771, 0.9263, 0.9694], ["O", 0.4291, 0.0361, 0.516], ["O", 0.3072, 0.2725, 0.9192], ["O", 0.2156, 0.0706, 0.245], ["Ca", 0.7437, 0.6744, 0.8023], ["O", 0.8464, 0.5296, 0.7646], ["Ca", 0.6607, 0.5547, 0.3787], ["O", 0.091, 0.1013, 0.5699], ["B", 0.7665, 0.0051, 0.7971], ["Ca", 0.5573, 0.7821, 0.2839], ["B", 0.5459, 0.4156, 0.6325], ["Ca", 0.3009, 0.016, 0.0929], ["Ca", 0.7459, 0.4066, 0.8695], ["Ca", 0.8119, 0.7407, 0.5009], ["Ca", 0.1727, 0.345, 0.7891], ["B", 0.0582, 0.0378, 0.979], ["O", 0.8679, 0.7442, 0.3167], ["Ca", 0.391, 0.2007, 0.5805], ["Ca", 0.6653, 0.4161, 0.1406], ["Ca", 0.7887, 0.9238, 0.3163], ["O", 0.7239, 0.9808, 0.8988], ["O", 0.4391, 0.2418, 0.3916], ["O", 0.5915, 0.48, 0.5516], ["O", 0.3203, 0.7222, 0.8705], ["Ca", 0.556, 0.079, 0.9145], ["O", 0.1966, 0.2506, 0.503], ["O", 0.1216, 0.5228, 0.3772], ["O", 0.9595, 0.9953, 0.3166], ["O", 0.795, 0.5108, 0.2409], ["Ca", 0.9467, 0.8097, 0.8461], ["Ca", 0.9239, 0.4087, 0.1269], ["O", 0.2063, 0.8529, 0.0791], ["O", 0.7856, 0.2624, 0.1532], ["O", 0.4704, 0.6328, 0.358], ["Ca", 0.9984, 0.5371, 0.9045], ["Ca", 0.7805, 0.4393, 0.6201], ["Ca", 0.341, 0.9914, 0.3556], ["Ca", 0.4444, 0.8305, 0.7965], ["O", 0.8094, 0.7626, 0.9491], ["Ca", 0.1818, 0.709, 0.4372], ["O", 0.9011, 0.3234, 0.9344], ["O", 0.1189, 0.4796, 0.6827], ["O", 0.3175, 0.6242, 0.0366], ["Ca", 0.5708, 0.905, 0.5317], ["O", 0.5523, 0.433, 0.2819], ["Ca", 0.3128, 0.1022, 0.826], ["O", 0.986, 0.0914, 0.0489], ["O", 0.6999, 0.8616, 0.1562], ["Ca", 0.6289, 0.8125, 0.9907], ["Ca", 0.8154, 0.1638, 0.9722], ["O", 0.2868, 0.6041, 0.5536], ["Ca", 0.9417, 0.5684, 0.3403], ["Ca", 0.2036, 0.2443, 0.299], ["Ca", 0.0274, 0.957, 0.4843], ["O", 0.8831, 0.7537, 0.6811], ["O", 0.7126, 0.5253, 0.9972], ["Ca", 0.9756, 0.5893, 0.6465], ["O", 0.7076, 0.097, 0.5598], ["B", 0.9756, 0.803, 0.6353], ["O", 0.0183, 0.9539, 0.9188], ["O", 0.2259, 0.1842, 0.6838], ["O", 0.9741, 0.5749, 0.0867], ["O", 0.2254, 0.5448, 0.2076], ["O", 0.4848, 0.1592, 0.7638], ["O", 0.9556, 0.815, 0.1548], ["Ca", 0.5812, 0.1282, 0.4132], ["O", 0.6179, 0.1828, 0.2233], ["O", 0.4388, 0.8178, 0.6126], ["O", 0.022, 0.7514, 0.545], ["Ca", 0.5351, 0.5759, 0.9671], ["B", 0.2066, 0.4946, 0.3046], ["Ca", 0.9462, 0.1456, 0.2247], ["O", 0.1201, 0.4141, 0.9515], ["B", 0.7576, 0.0027, 0.5882], ["O", 0.0445, 0.2884, 0.1985], ["O", 0.6152, 0.385, 0.7208], ["O", 0.3397, 0.5325, 0.8649], ["O", 0.536, 0.6871, 0.1148], ["Ca", 0.1148, 0.9167, 0.24], ["Ca", 0.6846, 0.1997, 0.7218], ["B", 0.9605, 0.7664, 0.2551], ["O", 0.4189, 0.1533, 0.0282], ["Ca", 0.8457, 0.9212, 0.0563], ["B", 0.9275, 0.289, 0.8242], ["B", 0.3239, 0.6261, 0.9231], ["Ca", 0.2974, 0.9307, 0.5941], ["O", 0.0801, 0.6876, 0.8374], ["O", 0.8409, 0.0836, 0.7888], ["O", 0.8127, 0.9347, 0.5195], ["Ca", 0.4469, 0.4179, 0.4271], ["B", 0.1662, 0.1797, 0.5823], ["Ca", 0.1832, 0.8491, 0.89], ["O", 0.4801, 0.4142, 0.0498], ["Ca", 0.1236, 0.6767, 0.1137], ["O", 0.286, 0.2704, 0.1155], ["O", 0.2025, 0.8902, 0.4276], ["Ca", 0.3851, 0.7947, 0.0715], ["Ca", 0.0294, 0.0674, 0.7455], ["O", 0.7248, 0.962, 0.6971], ["B", 0.3384, 0.2326, 0.0221], ["Ca", 0.4683, 0.6604, 0.5375], ["O", 0.7643, 0.0776, 0.1459], ["O", 0.8482, 0.5569, 0.5026], ["Ca", 0.5768, 0.9982, 0.1737], ["Ca", 0.1004, 0.2507, 0.0201], ["O", 0.6063, 0.9646, 0.3535], ["O", 0.0145, 0.8946, 0.6788], ["Ca", 0.2788, 0.4442, 0.0329], ["Ca", 0.4629, 0.289, 0.2082], ["Ca", 0.8054, 0.6531, 0.1061], ["O", 0.4417, 0.3773, 0.6205], ["O", 0.2832, 0.9396, 0.775], ["O", 0.1631, 0.0746, 0.9595], ["Ca", 0.2302, 0.6163, 0.7293], ["O", 0.6584, 0.2372, 0.9078], ["O", 0.0637, 0.7314, 0.2909]]}, "run_times": ["r²SCAN and HSE06 on the channel's crystal in our DFT code (4 atoms): 11 s on 16 vCPUs (Intel Xeon).", "melt, quench and vibrations of the glass with PET-MAD, 6 runs (126 atoms): 1,220 to 2,320 s each on 4 vCPUs (AMD EPYC, Intel Xeon).", "r²SCAN relaxation of the glass in our DFT code, 6 runs (126 atoms): 156 to 1,029 s each on 16 vCPUs (AMD EPYC, Intel Xeon).", "levels of the glass in our DFT code, once with HSE06 and twice with dielectric-dependent PBE0, 6 runs (126 atoms): 625 to 845 s each on 16 vCPUs (Intel Xeon).", "melt and quench of the insulator on the channel with PET-MAD, 10 runs (303 atoms): 606 to 1,333 s each on 16 vCPUs (AMD EPYC, Intel Xeon).", "r²SCAN relaxation of the stack in our DFT code, 10 runs (393 atoms): 496 to 2,220 s each on 16 vCPUs (Intel Xeon)."]}